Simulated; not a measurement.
{"material": "amorphous Sn₈₀Ga₂₀ oxide", "family": "amorphous oxide semiconductors", "design": {"base": "Sn", "second": "Ga", "second_percent": 20, "third": null, "third_percent": 0, "fourth": null, "fourth_percent": 0}, "nominal_atomic_percent": {"Ga": 6.9, "O": 65.52, "Sn": 27.59}, "method": "One cell of this glass, which learned potentials quenched from the melt and DFT then relaxed. One cell's values scatter about the glass's. Springs kept the hot anions from pairing. So fast a quench leaves more disorder than a real glass has, and the composition may really crystallise or unmix. VASP then calculated the cells in r²SCAN+rVV10 at one k-point, without spin. A cell counts as relaxed if no force is over 0.15 eV/Å. A learned potential proposes how the ions follow a strain or a field, and directions in which it slides are pinned. That can leave one cell's modulus a fifth too high. The moduli are Voigt's averages, an upper bound. Neighbours are counted within 1.32 times the cation's usual distance to its three nearest anions, and their means are over the cations. The mean bond length averages each kind of bond's median. The formation energy is from the elements' crystals and molecules, whose runs had their own cutoff and k-meshes, with no correction. The electrons' responses are plain r²SCAN's. The spectrum is of independent electrons on a finer mesh, with the empty bands raised by HSE06's shift. Tauc's line is fitted where α is 30,000 to 200,000 per cm, and no gap is given where it ends well below the cells' lowest transitions. The index is at 633 nm, from ε∞ in a finite field, with that spectrum's dispersion.", "check_against_measurements": {"summary": "Against measurements on dense films and bulk glasses of oxides and oxynitrides, this method's mean error, and its root-mean-square error in a change, were: density 1% low and 5% (45 cases); Young's modulus 18% low and 21% (29 cases); index 1% high and 3% (34 cases); dielectric constant κ 3% low and 37% (76 cases); Tauc gap 13% low and 23% (31 cases, and 1 with no value). Over amorphous materials of all sorts, they were 1% high and 2% for 50 bond lengths, and 1% high and 13% for 53 coordination numbers. No formation energy or thermal conductivity was compared.", "properties": {"density": {"bar": "met", "least_change_taken_as_resolved": "12%"}, "Young's modulus": {"bar": "missed, with an error in a change of 21% (23% among films), against a bar of 11% and 64% for predicting no change", "least_change_taken_as_resolved": "26%"}, "refractive index": {"bar": "missed, with an error in a change of 4.1% among films, against a bar of 3.5% and 19% for predicting no change", "least_change_taken_as_resolved": "7%"}, "dielectric constant κ": {"bar": "missed, with an error in a change of 37% (45% among films), against a bar of 15% and 90% for predicting no change", "least_change_taken_as_resolved": "57%"}, "mean bond length": {"bar": "missed, with an error in a change of 2.7% among films, against a bar of 2% and 22% for predicting no change", "least_change_taken_as_resolved": "4%"}, "mean coordination number": {"bar": "missed, with an error in a change of 13% (15% among films), against a bar of 10% and 69% for predicting no change", "least_change_taken_as_resolved": "17%"}}}, "atoms_in_the_cell": {"Ga": 8, "O": 68, "Sn": 28}, "density_g_per_cm3": 6.5, "youngs_modulus_gpa": 126.64, "mean_coordination": 5.806, "mean_bond_length_angstrom": 2.044, "formation_energy_ev_per_atom": -1.778, "bulk_modulus_gpa": 123.174, "shear_modulus_gpa": 47.658, "failures": [], "structure_from_the_learned_potential": {"cubic_cell_side_angstrom": 10.841, "positions_angstrom": {"Ga": [[2.565, 3.894, 1.011], [4.642, 8.169, 10.127], [2.972, 10.069, 7.853], [1.905, 2.534, 3.435], [8.534, 4.689, 6.775], [2.979, 10.411, 2.91], [6.221, 10.761, 1.626], [1.986, 2.64, 9.037]], "O": [[5.777, 8.433, 8.435], [7.259, 2.531, 2.83], [10.695, 10.654, 0.229], [4.645, 10.551, 7.022], [5.442, 5.11, 7.495], [6.735, 8.377, 5.518], [9.458, 8.768, 7.336], [5.471, 1.25, 4.911], [4.681, 6.646, 5.759], [1.343, 7.974, 0.15], [3.856, 9.384, 4.425], [1.829, 0.734, 3.825], [2.059, 4.54, 8.817], [9.405, 7.383, 0.31], [3.767, 6.711, 9.43], [3.381, 9.401, 9.545], [2.753, 0.887, 9.118], [8.756, 6.106, 3.173], [3.255, 6.684, 3.43], [5.669, 1.92, 1.028], [0.159, 10.282, 5.633], [8.371, 3.702, 4.932], [3.126, 5.66, 1.058], [0.99, 7.682, 5.216], [9.416, 8.35, 4.687], [0.477, 6.318, 2.658], [9.875, 4.194, 8.056], [3.941, 8.137, 1.302], [7.877, 8.907, 9.794], [5.492, 10.192, 10.725], [6.058, 7.171, 0.231], [2.708, 0.11, 0.954], [10.134, 0.973, 2.53], [0.253, 2.747, 4.482], [4.625, 0.449, 2.611], [3.052, 2.863, 5.074], [3.265, 2.909, 10.477], [6.027, 4.614, 2.129], [5.68, 1.394, 9.107], [1.003, 9.863, 8.486], [6.267, 6.842, 3.284], [1.192, 2.839, 1.687], [10.215, 5.423, 5.936], [0.252, 2.217, 9.751], [0.741, 5.154, 0.212], [7.482, 5.884, 5.738], [6.033, 4.202, 10.259], [2.601, 8.457, 6.962], [7.037, 10.632, 6.756], [9.511, 3.57, 2.02], [7.628, 3.174, 7.67], [7.787, 6.254, 8.206], [1.361, 2.837, 7.219], [2.363, 0.432, 6.503], [8.673, 2.446, 10.626], [0.666, 6.704, 8.225], [8.537, 0.4, 8.713], [3.457, 3.231, 2.566], [1.427, 9.189, 2.816], [2.31, 5.502, 6.0], [8.259, 5.14, 0.315], [6.582, 9.786, 3.287], [4.198, 3.003, 7.432], [9.267, 8.992, 2.378], [5.42, 3.974, 4.609], [8.889, 0.387, 4.614], [9.891, 1.533, 6.88], [7.891, 0.126, 0.984]], "Sn": [[9.275, 2.328, 8.665], [7.766, 6.828, 10.073], [10.482, 10.072, 3.644], [9.01, 10.564, 6.642], [5.852, 3.406, 8.528], [1.924, 6.297, 9.811], [3.05, 7.626, 5.197], [4.951, 6.401, 1.793], [0.805, 1.424, 5.897], [9.133, 2.293, 3.757], [4.202, 1.058, 10.597], [4.083, 4.626, 6.019], [6.65, 10.362, 8.821], [7.193, 3.397, 0.823], [0.541, 8.431, 7.14], [7.717, 8.185, 3.637], [9.069, 9.501, 0.434], [2.098, 7.423, 1.961], [5.692, 10.054, 5.199], [1.633, 9.963, 10.392], [10.425, 1.974, 0.811], [3.983, 1.479, 6.221], [10.364, 6.601, 4.403], [5.187, 2.407, 3.143], [7.073, 4.98, 3.963], [9.945, 5.553, 1.306], [0.823, 4.833, 7.244], [6.271, 6.985, 7.018]]}}, "structure_relaxed_by_dft": {"cubic_cell_side_angstrom": 10.828, "positions_angstrom": {"Ga": [[2.538, 3.9, 0.989], [4.653, 8.181, 10.131], [2.964, 10.061, 7.841], [1.898, 2.546, 3.425], [8.518, 4.69, 6.779], [2.974, 10.401, 2.904], [6.214, 10.753, 1.625], [1.99, 2.634, 9.013]], "O": [[5.768, 8.436, 8.419], [7.243, 2.494, 2.818], [10.683, 10.631, 0.241], [4.643, 10.54, 7.011], [5.447, 5.099, 7.475], [6.716, 8.38, 5.518], [9.434, 8.748, 7.333], [5.464, 1.271, 4.911], [4.675, 6.644, 5.749], [1.344, 7.959, 0.151], [3.85, 9.38, 4.419], [1.813, 0.734, 3.82], [2.072, 4.54, 8.8], [9.421, 7.356, 0.308], [3.791, 6.701, 9.429], [3.362, 9.379, 9.534], [2.762, 0.883, 9.094], [8.753, 6.078, 3.159], [3.255, 6.666, 3.434], [5.664, 1.913, 1.014], [0.161, 10.263, 5.63], [8.339, 3.689, 4.938], [3.128, 5.663, 1.059], [0.983, 7.672, 5.202], [9.397, 8.333, 4.693], [0.485, 6.303, 2.655], [9.866, 4.196, 8.068], [3.944, 8.149, 1.321], [7.87, 8.881, 9.784], [5.48, 10.166, 10.71], [6.075, 7.169, 0.257], [2.705, 0.108, 0.951], [10.115, 0.966, 2.531], [0.239, 2.755, 4.468], [4.617, 0.463, 2.615], [3.06, 2.865, 5.057], [3.272, 2.909, 10.456], [6.03, 4.607, 2.131], [5.674, 1.387, 9.088], [0.983, 9.861, 8.476], [6.266, 6.849, 3.271], [1.189, 2.81, 1.671], [10.201, 5.4, 5.92], [0.255, 2.202, 9.739], [0.76, 5.127, 0.214], [7.484, 5.904, 5.726], [6.026, 4.208, 10.254], [2.597, 8.442, 6.959], [7.035, 10.638, 6.749], [9.496, 3.559, 2.02], [7.613, 3.172, 7.673], [7.777, 6.236, 8.198], [1.354, 2.838, 7.198], [2.355, 0.435, 6.485], [8.655, 2.428, 10.612], [0.671, 6.704, 8.216], [8.542, 0.392, 8.715], [3.453, 3.243, 2.55], [1.418, 9.176, 2.807], [2.302, 5.495, 5.994], [8.26, 5.115, 0.302], [6.579, 9.795, 3.291], [4.173, 3.005, 7.439], [9.247, 8.973, 2.38], [5.41, 3.996, 4.598], [8.87, 0.374, 4.607], [9.875, 1.536, 6.864], [7.885, 0.116, 0.962]], "Sn": [[9.269, 2.324, 8.653], [7.768, 6.806, 10.065], [10.475, 10.057, 3.635], [9.006, 10.549, 6.636], [5.835, 3.406, 8.527], [1.941, 6.293, 9.794], [3.042, 7.623, 5.193], [4.946, 6.397, 1.795], [0.799, 1.428, 5.876], [9.105, 2.282, 3.761], [4.197, 1.059, 10.585], [4.075, 4.625, 6.01], [6.655, 10.353, 8.815], [7.187, 3.386, 0.823], [0.535, 8.427, 7.129], [7.7, 8.19, 3.653], [9.065, 9.47, 0.432], [2.1, 7.413, 1.963], [5.685, 10.064, 5.197], [1.625, 9.944, 10.38], [10.403, 1.956, 0.809], [3.976, 1.483, 6.227], [10.346, 6.589, 4.395], [5.175, 2.419, 3.144], [7.072, 4.988, 3.964], [9.942, 5.531, 1.307], [0.817, 4.831, 7.239], [6.259, 6.983, 7.014]]}}, "run_times": ["melt and quench on the learned potential PET-MAD-S 1.6, 5 runs (96 to 104 atoms): 9,675 to 10,191 s each on 4 vCPUs (AMD EPYC).", "r²SCAN+rVV10 relaxation in VASP, 6 runs (96 to 104 atoms): 688 to 1,375 s each on 16 vCPUs (AMD EPYC).", "r²SCAN response to a field in VASP, 4 runs (96 to 104 atoms): 1,356 to 3,277 s each on 16 vCPUs (AMD EPYC, Intel Xeon).", "r²SCAN+rVV10 force constants in VASP, 4 runs (96 to 104 atoms): 1,228 to 1,408 s each on 16 vCPUs (AMD EPYC, Intel Xeon).", "r²SCAN+rVV10 elastic constants in VASP, 6 runs (96 to 104 atoms): 1,682 to 2,961 s each on 16 vCPUs (AMD EPYC, Intel Xeon).", "HSE06 levels in VASP, 4 runs (96 to 104 atoms): 280 to 342 s each on 16 vCPUs (AMD EPYC).", "r²SCAN optical spectrum in VASP, 4 runs (96 to 104 atoms): 1,246 to 2,721 s each on 16 vCPUs (AMD EPYC, Intel Xeon).", "melt and quench on the learned potential PET-MAD-S 1.6 (104 atoms): 4,251 s on 16 vCPUs (AMD EPYC)."]}